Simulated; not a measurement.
{"subject": "Segregation of Si in place of Sc to the coincidence interface of Al3Sc(111) with Ta-terminated WC-type TaN(0001)", "series": ["Guests in place of Sc at the coincidence interface of Al3Sc(111) with Ta-terminated WC-type TaN(0001), in which the guest changes", "Si in place of Sc at the interfaces of Al3Sc (L12), in which the other material or the faces that meet changes"], "method": "Plane-wave PAW r²SCAN, at a cutoff of 510 eV, with no spin–orbit coupling, zero-point energy or entropy. The periodic cell has 156 sites and one guest for every 0.87 nm² of the interface, 10.0 Å from its images. Its size is fixed, and its second interface, whose atoms are held, is 14.3 Å away across the Al3Sc. The learned potential PET-MAD proposed forms at the interface from 20 starts. r²SCAN relaxed 2 of those forms, mostly the likeliest to be lowest. The perfect crystal, in a cell of 108 sites, was searched likewise. Throughout, the perfect crystal included, the guest replaces one Sc atom. It may prefer another sort of site, which isn't compared here. A guest beside a vacancy wasn't tried, and a large one may lie lower there. Nor was it tried on the sites of the TaN or inside that, where it may lie lower. Relaxations ran to 0.015 eV/Å, looser than the program's default, on 4 k-points with a Gaussian smearing of 0.25 eV. Each energy is a single point on 27 k-points, at a smearing of 0.15 eV, with a search for lower electronic states, extrapolated to no smearing. In those the program solves a few k-points and interpolates to the rest, which isn't its default, and the search's trials take a coarser mesh. The other cells' meshes are about as dense. The other methods are such single points on r²SCAN's lowest structures, scaled to their own volume of Al3Sc: PBEsol (480 eV, lengths × 0.9961) and RPBE (480 eV, lengths × 1.0128). Neighbours are an element's atoms up to 1.25 times as far as its nearest. A Bader charge is left out where the program warned that the basins are ill-defined. A segregation energy is a form's energy less that of the guest's lowest form in the perfect crystal, so a negative one means that the interface binds it. Whether the guest would dissolve or precipitate isn't tested.", "known_errors": "In our tests on 6 cases at interfaces, twice the area moved the lowest segregation energy by 0.04 eV on average (8% of the mean size, and at most 0.11 eV), and the change in the work of separation by 0.07 eV on average (8% of the mean size, and at most 0.18 eV). Harder searches on other potentials found a form over 0.05 eV lower, in the bulk or at the interface, in none of 20 random cases, and on the faces in 4 of 20. None of those tests had a compound wire or SiO2. ", "lab_check": "Too few measurements could be compared to pass or fail our segregation energies at interfaces. Against the only one, a loosely measured enthalpy at Al's interface with Al₂O₃, r²SCAN bound the guest too weakly, by 57% of the measured size.", "clean_interface": {"method": "r²SCAN", "surface_cells_of_wire_and_partner": [1, 4], "angle_between_their_shortest_lattice_vectors_deg": 0.0, "wire_strain_percent": 0, "partner_principal_strains_percent": [-1.6, -1.6], "wire_thickness_A": 14.3, "partner_thickness_A": 11.1, "wire_atoms_in_a_full_layer": 12, "wire_atoms_added_at_the_interface": 0, "wires_outer_layers": [{"atoms": 12, "spacing_from_the_partners_first_layer_A": 2.37}], "pairs_across_the_interface": {"Al-N": {"shortest_A": 3.78}, "Al-Ta": {"shortest_A": 2.82, "within_3.49_A": {"pairs_per_nm2": 31.1, "mean_A": 2.85}}, "Sc-N": {"shortest_A": 4.02}, "Sc-Ta": {"shortest_A": 3.06, "within_4.08_A": {"pairs_per_nm2": 10.4, "mean_A": 3.06}}}, "work_of_separation_J_m2": 4.36, "work_of_parting_one_layer_within_the_wire_J_m2": 2.73, "found_by": "learned potentials' searches over translations and the number of the wire's formula units, with the lowest forms relaxed in r²SCAN. The orientation and termination were chosen, and the interface was kept sharp."}, "in_the_perfect_crystal": [{"form": "in place of Sc", "r²SCAN": {"site_without_the_guest": {"neighbours": "12 Al at a mean 2.89 Å", "Voronoi_volume_A3": 17.1}, "guest_to_neighbours_A": {"Al": [2.81, 2.81, 2.82, 2.82, 2.82, 2.82, 2.82, 2.83, 2.83, 2.83, 2.83, 2.83]}, "guest_Voronoi_volume_A3": 15.9, "largest_move_of_the_host_A": 0.07, "guest_Bader_charge_e": -1.07}}], "at_the_interface": [{"form": "in place of Sc, 1.4 Å from the plane", "such_places_per_nm2": 3.46, "r²SCAN": {"site_without_the_guest": {"neighbours": "9 Al at a mean 2.88 Å and 3 Ta at a mean 3.06 Å", "Voronoi_volume_A3": 17.6}, "guest_off_that_site_A": 0.44, "guest_to_neighbours_A": {"Ta": [2.7, 2.7, 2.7], "Al": [2.83, 2.83, 2.84, 2.84, 2.84, 2.84, 3.03, 3.03, 3.04], "N": [3.58]}, "guest_Voronoi_volume_A3": 16.2, "largest_move_of_the_host_A": 0.18, "segregation_energy_eV": -1.18}}, {"form": "in place of Sc, 3.6 Å from the plane", "such_places_per_nm2": 3.46, "r²SCAN": {"site_without_the_guest": {"neighbours": "12 Al at a mean 2.92 Å", "Voronoi_volume_A3": 17.5}, "guest_off_that_site_A": 0.38, "guest_to_neighbours_A": {"Al": [2.65, 2.66, 2.72, 2.78, 2.78, 2.84, 2.85, 2.9, 2.91, 3.12, 3.18, 3.18]}, "guest_Voronoi_volume_A3": 16.6, "largest_move_of_the_host_A": 0.09, "segregation_energy_eV": -0.14}}], "lowest_form": {"segregation_energy_eV": {"r²SCAN": -1.18, "PBEsol": -1.06, "RPBE": -0.96}, "agreement": "The methods agree on the sign. In r²SCAN, PBEsol and RPBE the interface binds the guest. They span 0.22 eV, or 19% of the largest."}, "cohesion": {"method": "The cell is parted between its two materials by 13 Å of vacuum, with a dipole correction, and relaxed. The change in the work of separation is the guest's energy on the faces less that in its lowest form at the interface (Rice and Wang's measure), so a positive one strengthens it and a negative one embrittles it. This is ideal brittle parting, with no plasticity, and it matters only as far as the guest gathers there. r²SCAN relaxed 5 of the potential's forms on the faces. The two materials stay joined at the cell's second interface.", "lab_check": "This sort missed its lab check, of the sign of a guest's effect on adhesion. With the guest in the lowest form that counted on either face, r²SCAN (in some cases r²SCAN+rVV10) had the right sign in 12 of 13 cases where it lowers a measured adhesion, and in 6 of 11 where it raises one (3 of 11 before we found values on oxides' faces unsound, and stopped counting them). With the guest kept on the wire's face those were 9 of 13 and 9 of 11. Most of the measurements are loose, and a bare face can be far more reactive than a real one.", "doubts": ["Some of these results are doubtful; see the notes after them."], "with_the_guest_on_the_face_of_the_wire": {"form": "in place of Sc, in the outermost plane of the face of Al3Sc", "r²SCAN": {"site_without_the_guest": {"neighbours": "9 Al at a mean 2.88 Å"}, "guest_off_that_site_A": 0.63, "guest_to_neighbours_A": {"Al": [2.53, 2.54, 2.7, 2.71, 2.88, 2.91]}, "largest_move_of_the_host_A": 0.2, "guest_Bader_charge_e": -1.78, "change_in_work_function_eV": -0.08}}, "with_the_guest_on_the_face_of_the_other_material": {"form": "1.9 Å beyond the outermost plane of the face of TaN, with one Sc site left empty on the other face", "r²SCAN": {"site_without_the_guest": {"neighbours": "9 Al at a mean 2.88 Å"}, "guest_to_neighbours_A": {"Ta": [2.57, 2.57, 2.57], "N": [3.39]}, "largest_move_of_the_host_A": 0.14, "guest_Bader_charge_e": -0.72, "change_in_work_function_eV": 0.0, "segregation_energy_eV": -1.62}, "change_in_work_of_separation_eV_per_guest": {"r²SCAN": -0.44, "PBEsol": -0.05, "RPBE": -0.28}}, "notes_on_the_results": {"doubts": ["In r²SCAN, on the faces, the cell without the guest is magnetic, which may be an artefact.", "The clean Al3Sc parts more easily within itself, so this isn't where the joint would break, and its own atoms may also gain by staying on the other face."]}}, "structure": {"about": "The lowest form at the interface, relaxed in r²SCAN, in Å, from the guest outwards. The interface is normal to z.", "cell": [[8.669, 5.005, 0.0], [-8.669, 5.005, 0.0], [-2.89, 1.668, 25.415]], "atoms": "Si 0.00 0.00 0.00; Ta 1.44 0.83 2.12; Ta -1.45 0.83 2.12; Ta 0.00 -1.67 2.12; Al 1.43 2.43 -0.23; Al -1.44 2.43 -0.23; Al 2.83 0.02 -0.23; Al -2.83 0.02 -0.23; Al 1.39 -2.47 -0.23; Al -1.39 -2.47 -0.23; Al 0.00 1.60 -2.57; Al 1.39 -0.81 -2.57; Al -1.39 -0.81 -2.57; N 0.00 0.00 3.58; Ta 0.00 3.35 2.04; Ta 2.90 -1.68 2.04; Ta -2.91 -1.68 2.04; Sc 2.94 1.69 -2.71; Sc -2.94 1.69 -2.71; Sc 0.00 -3.40 -2.71; N 1.44 2.50 3.57; N -1.44 2.50 3.57; N 2.89 -0.01 3.57; N -2.89 -0.01 3.57; N 1.45 -2.50 3.57; N -1.45 -2.50 3.57; Ta 2.87 3.33 2.11; Ta 4.32 0.82 2.10; Ta -2.87 3.33 2.11; Ta -4.32 0.82 2.10; Ta -1.45 -4.16 2.10; Al 4.30 2.48 -0.21; Al -4.30 2.48 -0.21; Al 0.00 -4.97 -0.21; Al 1.43 4.13 -2.73; Al 4.30 -0.83 -2.73; Al 2.86 -3.31 -2.73; Al -2.87 -3.31 -2.72; Al -4.30 -0.83 -2.73; Ta 1.44 0.83 5.01; Ta -1.45 0.83 5.01; Ta 0.00 -1.67 5.01; Al 1.44 0.83 -5.04; Al -1.44 0.83 -5.04; Al 0.00 -1.67 -5.04; Sc 5.78 0.00 -0.44; Sc -5.78 0.00 -0.44; Ta 0.00 3.33 5.00; Ta 2.89 -1.67 5.00; Ta -2.89 -1.67 5.00; Sc 0.00 3.33 -5.07; Sc 2.89 -1.67 -5.07; Sc -2.89 -1.67 -5.07; N 0.00 5.00 3.55; N 4.33 2.50 3.55; N -4.34 2.50 3.55; N 0.00 0.00 6.46; Ta 2.89 3.33 5.00; Ta 4.33 0.83 5.00; Ta -2.89 3.33 5.00; Ta -4.34 0.83 5.00; Al 2.89 3.33 -5.08; Al 4.33 0.83 -5.08; Al -4.33 0.83 -5.08; Al 1.44 -4.17 -5.08; N 5.78 0.00 3.57; N -5.78 0.00 3.57; N 1.44 2.50 6.45; N -1.44 2.50 6.45; N 2.89 -0.01 6.45; N -2.89 -0.01 6.45; N 1.45 -2.51 6.45; N -1.45 -2.51 6.45; Sc 0.00 -0.01 -7.43; Ta -7.22 0.85 2.11; Al 7.23 -0.87 -2.73; Al 5.78 -1.68 -5.08; Al 1.45 2.49 -7.43; Al -1.45 2.49 -7.43; Al 2.89 0.00 -7.43; Al 1.44 -2.51 -7.43; Al -1.44 -2.51 -7.43; Al -2.89 0.00 -7.43; Ta 1.44 0.83 7.91; Ta -1.45 0.83 7.91; Ta 0.00 -1.67 7.91; N 0.00 5.00 6.45; N 4.33 2.50 6.45; N -4.34 2.50 6.45; Ta 0.00 3.33 7.91; Ta 2.89 -1.67 7.91; Ta -2.89 -1.67 7.91; N 5.78 0.00 6.45; N -5.78 0.00 6.45; Ta 7.22 0.83 5.00; Ta -7.23 0.83 5.00; Al 7.22 0.83 -5.08; Al 4.33 2.49 -7.44; Al 4.34 -2.51 -7.44; Ta 2.89 3.33 7.90; Ta 4.33 0.83 7.90; Ta -2.89 3.33 7.90; Ta -4.34 0.83 7.90; N 0.00 -0.01 9.34; Sc 5.78 -0.01 -7.46; Sc -5.78 -0.01 -7.46; N 1.44 2.50 9.35; N -1.44 2.50 9.35; N 2.89 -0.01 9.35; N -2.89 -0.01 9.35; N 1.45 -2.50 9.35; N -1.45 -2.50 9.35; Al 0.00 1.64 -9.80; Al 1.42 -0.83 -9.80; Al -1.43 -0.83 -9.80; Sc 2.89 1.66 -9.84; Sc -2.89 1.66 -9.84; Sc 0.00 -3.34 -9.84; N 0.00 4.99 9.35; N -4.33 -2.50 9.35; N -4.34 2.50 9.35; Ta 7.22 0.83 7.90; Ta -7.23 0.83 7.90; Al 4.35 -0.83 -9.81; Al 2.89 -3.37 -9.81; Al -4.35 -0.83 -9.81; Ta 1.45 0.83 10.80; Ta -1.45 0.83 10.80; Ta 0.00 -1.68 10.80; N 5.78 -0.01 9.34; N -5.78 -0.01 9.34; Ta 0.00 3.33 10.85; Ta 2.89 -1.67 10.85; Ta -2.89 -1.67 10.85; Al 8.67 0.00 -7.44; Al 5.78 1.64 -9.81; Ta 2.89 3.33 10.80; Ta -2.89 3.33 10.80; Ta 4.33 0.83 10.80; Ta -4.33 0.83 10.80; Al 7.20 -0.83 -9.81; Al -7.21 -0.83 -9.81; Al 1.39 0.80 -12.29; Al -1.39 0.80 -12.29; Al 0.00 -1.61 -12.29; Sc 0.00 3.33 -12.10; Sc 2.89 -1.67 -12.10; Sc -2.89 -1.67 -12.10; Ta 7.22 0.83 10.80; Ta -7.23 0.83 10.80; Al 4.39 0.80 -12.29; Al -4.39 0.80 -12.29; Al 1.50 -4.21 -12.29; Al 5.78 -1.61 -12.29; Al -5.78 -1.61 -12.29; Al 7.16 0.80 -12.29"}, "run_times": ["relaxations with the learned potential PET-MAD, which propose the guest's sites, 3 runs (108 to 156 atoms): 98 to 160 s each on 16 vCPUs (AMD EPYC, Intel Xeon).", "r²SCAN relaxation, 13 runs (108 to 156 atoms): 79 to 3,371 s each on 8 vCPUs (AMD EPYC, Intel Xeon).", "r²SCAN single point, with a search for lower electronic states, in the DFT code, 2 runs (108 atoms): 355 to 423 s each on 8 vCPUs (AMD EPYC, Intel Xeon).", "PBEsol stresses of the perfect crystal, for its lattice, in the DFT code (4 atoms): 5 s on 16 vCPUs (AMD EPYC).", "PBEsol single point, with a search for lower electronic states, in the DFT code, 2 runs (108 atoms): 137 to 353 s each on 8 vCPUs (AMD EPYC, Intel Xeon).", "RPBE stresses of the perfect crystal, for its lattice, in the DFT code (4 atoms): 5 s on 16 vCPUs (AMD EPYC).", "RPBE single point, with a search for lower electronic states, in the DFT code, 2 runs (108 atoms): 110 to 166 s each on 8 vCPUs (AMD EPYC).", "r²SCAN single point, with a search for lower electronic states, in the DFT code, 3 runs (156 atoms): 919 to 1,868 s each on 16 vCPUs (AMD EPYC, AMD EPYC 9755).", "PBEsol single point, with a search for lower electronic states, in the DFT code, 2 runs (156 atoms): 528 to 716 s each on 16 vCPUs (AMD EPYC, Intel Xeon).", "RPBE single point, with a search for lower electronic states, in the DFT code, 2 runs (156 atoms): 528 to 567 s each on 16 vCPUs (AMD EPYC, Intel Xeon).", "r²SCAN single point, with a search for lower electronic states, in the DFT code (156 atoms): 251 s on one H200.", "r²SCAN single point, with a search for lower electronic states, in the DFT code, 2 runs (156 atoms): 2,762 to 6,354 s each on 32 vCPUs (AMD EPYC, Intel Xeon).", "PBEsol single point, with a search for lower electronic states, in the DFT code, 2 runs (156 atoms): 44 to 45 s each on one H100.", "PBEsol single point, with a search for lower electronic states, in the DFT code (156 atoms): 45 s on one H200.", "RPBE single point, with a search for lower electronic states, in the DFT code, 2 runs (156 atoms): 43 to 53 s each on one H100.", "RPBE single point, with a search for lower electronic states, in the DFT code (156 atoms): 47 s on one H200."]}